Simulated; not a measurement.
{"formula": "NaNb3O8", "space_group": "Ibam", "property": "Seebeck coefficient against doping and temperature", "of": {"carriers": "electrons"}, "method": {"name": "Boltzmann equation at a constant relaxation time, on HSE06's bands with spin–orbit coupling, as our own script fitted them to its levels and r²SCAN's", "program": "The DFT code and BoltzTraP2 26.3.1", "known_error": "In our only tests with gaps over 1 eV in r²SCAN, on three oxides and TiCoSb, whose gaps reach 2.2 eV, it fell short of all 14 measured coefficients, typically by a third."}, "notes": ["BoltzTraP2 interpolated the bands from 319 k-points that symmetry leaves distinct, and misses further points near the edges by about 1 meV.", "Each mass is that of one parabolic band with as many electrons and the same conductivity or Seebeck coefficient.", "The values without an axis are for grains of all orientations side by side.", "While one sign of carrier conducts, the coefficient depends on how the relaxation time changes with energy, and not on its length. The second set of values has scattering in proportion to the density of states, which in doped crystals missed measurements by more, nearly always falling short, and sometimes had the wrong sign.", "The highest power factor is sought among the dopings of 10¹⁷ to 10²¹ per cm³ that give the coefficient the carriers' own sign, and leave the Fermi level within 0.5 eV of the gap.", "Doping only moves the Fermi level in the static crystal's bands, which is crude at 10²¹ per cm³. Phonon drag and polarons are left out, and whether the crystal can be so doped or so heated isn't calculated.", "The remaining notes are on the crystal's structure and ground state.", "A real form can lie above another if it is made at high pressure or temperature. DFT can also misrank two forms, as r²SCAN puts rutile above anatase, and hcp Co above bcc.", "The gap in r²SCAN is typically 20 to 30% too narrow, by our tests."], "structure": {"cell": {"a": 7.35, "b": 10.272, "c": 7.089}, "sites": [["Na", "4a", 0, 0, 0.25], ["Nb", "4b", 0.5, 0, 0.25], ["Nb", "8j", 0.2467, 0.2371, 0], ["O", "8j", 0.0183, 0.1653, 0], ["O", "8j", 0.1038, 0.5789, 0], ["O", "16k", 0.1992, 0.3619, 0.1995]], "relaxed_in": "r²SCAN", "starting_structure": "a measured one from the Crystallography Open Database"}, "values": {"net_doping_per_cm3": [1e+18, 1e+19, 1e+20, 1e+21], "seebeck_coefficient_microvolt_per_K": {"300 K": [-604, -405, -210, -58], "600 K": [-676, -478, -281, -103], "900 K": [-717, -519, -321, -131]}, "seebeck_coefficient_with_scattering_by_density_of_states_microvolt_per_K": {"300 K": [-578, -380, -187, -38], "600 K": [-646, -448, -251, -74], "900 K": [-684, -486, -288, -98]}, "seebeck_coefficient_by_axis_microvolt_per_K": {"a": {"300 K": [-600, -401, -206, -51], "600 K": [-668, -470, -272, -90], "900 K": [-704, -506, -308, -115]}, "b": {"300 K": [-606, -407, -211, -63], "600 K": [-681, -483, -286, -112], "900 K": [-726, -528, -330, -142]}, "c": {"300 K": [-620, -422, -228, -75], "600 K": [-704, -505, -308, -128], "900 K": [-747, -549, -351, -157]}}, "conductivity_over_relaxation_time_1e18_per_ohm_m_s": {"300 K": [0.018, 0.18, 1.8, 16], "600 K": [0.017, 0.17, 1.7, 16], "900 K": [0.016, 0.16, 1.6, 15]}, "conductivity_over_relaxation_time_by_axis_1e18_per_ohm_m_s": {"a": {"300 K": [0.033, 0.33, 3.3, 28], "600 K": [0.03, 0.3, 3.0, 26], "900 K": [0.027, 0.27, 2.6, 22]}, "b": {"300 K": [0.015, 0.15, 1.5, 14], "600 K": [0.015, 0.15, 1.5, 14], "900 K": [0.014, 0.14, 1.4, 14]}, "c": {"300 K": [0.006, 0.06, 0.62, 7.5], "600 K": [0.0068, 0.068, 0.69, 7.9], "900 K": [0.0073, 0.073, 0.73, 7.7]}}, "fermi_level_above_the_conduction_band_bottom_eV": {"300 K": [-0.12, -0.06, 0.01, 0.15], "600 K": [-0.29, -0.17, -0.05, 0.14], "900 K": [-0.48, -0.3, -0.12, 0.12]}, "conductivity_mass_in_electron_masses": {"300 K": [1.6, 1.6, 1.6, 1.7], "600 K": [1.6, 1.6, 1.6, 1.8], "900 K": [1.8, 1.8, 1.8, 1.9]}, "seebeck_mass_in_electron_masses": {"300 K": [2.3, 2.3, 2.2, 2.0], "600 K": [2.1, 2.1, 2.0, 1.9], "900 K": [1.9, 1.9, 1.9, 1.7]}, "highest_power_factor_over_relaxation_time_1e10_W_per_m_K2_s": {"300 K": 8.5, "600 K": 19, "900 K": 27}, "doping_at_that_power_factor_per_cm3": {"300 K": 2e+20, "600 K": 5e+20, "900 K": 6e+20}, "seebeck_coefficient_at_that_power_factor_microvolt_per_K": {"300 K": -163, "600 K": -157, "900 K": -170}, "gap_of_these_bands_eV": 3.79}, "ground_state": {"method": "r²SCAN", "program": "dft", "energy_above_hull_meV_per_atom": 13, "magnetic_order": "none"}, "notes_on_the_results": {"notes": ["The bands are r²SCAN's, corrected by a fit to HSE06's own levels at 36 k-points. Near the edges the fit misses a point that is left out of it by about 4 meV, on average.", "The bands have a gap of 3.79 eV, against a gap of 2.77 eV in r²SCAN with spin–orbit coupling.", "Within 0.3 eV of their bottom, the conduction bands have minima at the zone-boundary point k = (0, 1, 0) (one valley). Here k is in the reciprocal axes of the conventional cell. Valleys with a barrier of under 15 meV between them count as one.", "The remaining notes are on the crystal's structure and ground state.", "The crystal lies 13 meV per atom above another structure of this formula, one built by analogy with a form of LiNb₃O₈, in space group P2_1/c."]}, "run_times": {"this_property": ["r²SCAN+SOC single point with band energies, 9 runs (24 atoms, 45 k-points): from 11 s (bands at 2 k-points) to 47 s (bands at 71 k-points) on 16 vCPUs (AMD EPYC), summing to 4.3 min.", "Gaussian-process model of a hybrid's correction to the bands, 3 runs: 3 to 5 s each on 4 vCPUs (Intel Xeon), summing to 11 s.", "HSE06+SOC single point with band energies, 4 runs (24 atoms, 16 k-points, light settings): from 42 s (bands at 6 k-points) to 74 s (bands at 9 k-points) on 32 vCPUs, summing to 3.9 min.", "BoltzTraP2, band interpolation and Boltzmann transport (24 atoms, 17 bands, 319 irreducible k-points): 6 s on 4 vCPUs (Intel Xeon).", "BoltzTraP2, band interpolation and search for valleys (24 atoms, 17 bands, 319 irreducible k-points): 3 s on 4 vCPUs (Intel Xeon).", "Together these used 3.3 vCPU-hours."]}}